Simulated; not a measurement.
{"material": "amorphous Hf₉₁La₉ oxide", "nominal_atomic_percent": {"Hf": 30.8, "La": 3.05, "O": 66.16}, "how_its_cells_were_made": "The learned potential PET-MAD-S 1.6 cooled 6 melts of about 100 atoms (starting temperature 4200 to 4500 K) at 93 to 99 K/ps, with its pressure corrected to DFT's, to 45% of their starting temperature, and then to 300 K in a few ps. VASP, in r²SCAN+rVV10 without spin, then relaxed each glass's atoms and volume at 0 K. Springs kept the hot anions from pairing. So fast a quench leaves more disorder than a real glass has, and the composition may really crystallise or unmix.", "cell": "Number 5 of 6. One cell's values scatter about the glass's.", "atoms_in_the_cell": {"Hf": 30, "La": 4, "O": 66}, "structure": {"method": "A learned potential's quench, last relaxed in r²SCAN+rVV10 by our DFT code.", "cubic_cell_side_angstrom": 10.864, "positions_angstrom": {"Hf": [[8.5, 9.63, 2.25], [1.07, 8.51, 6.36], [2.6, 10.68, 3.4], [2.79, 3.01, 4.62], [7.96, 6.15, 2.41], [9.54, 3.88, 10.69], [0.47, 8.01, 3.15], [10.7, 0.37, 5.18], [8.97, 2.78, 7.29], [6.46, 0.18, 7.42], [4.12, 8.76, 1.39], [9.1, 9.32, 8.26], [7.03, 0.87, 0.22], [8.25, 8.58, 5.11], [2.14, 7.97, 9.22], [9.48, 6.19, 8.27], [1.37, 5.8, 0.57], [6.1, 2.93, 5.57], [6.42, 3.44, 9.25], [3.09, 0.59, 6.67], [0.96, 2.35, 1.62], [4.51, 3.37, 1.84], [5.14, 8.84, 4.61], [0.96, 10.01, 0.5], [7.04, 8.41, 10.44], [5.9, 0.72, 3.3], [4.39, 5.69, 10.24], [0.44, 0.86, 8.66], [5.22, 5.9, 4.02], [8.59, 2.65, 3.26]], "La": [[3.68, 0.88, 10.2], [1.4, 4.09, 8.15], [6.02, 6.72, 7.2], [0.0, 4.88, 4.59]], "O": [[0.9, 1.1, 10.69], [4.5, 10.81, 7.86], [1.0, 0.45, 2.33], [10.1, 4.63, 6.97], [2.26, 1.77, 8.3], [3.72, 7.72, 10.58], [4.71, 7.58, 2.93], [1.0, 9.62, 4.5], [5.94, 1.37, 9.44], [6.42, 2.74, 3.52], [8.22, 2.89, 5.42], [6.18, 5.28, 2.35], [10.28, 2.67, 9.02], [8.49, 0.53, 7.78], [5.95, 4.89, 5.69], [9.76, 2.74, 1.54], [0.65, 7.09, 5.01], [4.5, 7.17, 5.51], [7.77, 0.83, 2.28], [6.87, 9.6, 3.62], [8.84, 4.63, 3.43], [5.99, 6.86, 9.77], [6.51, 9.18, 6.19], [1.24, 10.53, 7.01], [10.21, 1.96, 4.06], [4.11, 2.35, 6.11], [2.7, 8.03, 7.33], [5.33, 3.95, 0.05], [1.42, 3.47, 3.22], [5.03, 4.75, 8.51], [8.43, 7.34, 6.86], [0.16, 7.66, 8.01], [10.58, 1.7, 6.76], [1.01, 7.81, 0.05], [2.49, 5.81, 9.43], [3.57, 10.01, 5.26], [9.21, 10.25, 4.14], [6.92, 7.08, 4.43], [6.15, 0.79, 5.36], [9.86, 9.44, 6.36], [5.6, 9.78, 0.32], [10.68, 5.46, 9.66], [1.85, 4.18, 5.92], [2.95, 2.54, 0.97], [1.86, 1.17, 4.93], [0.75, 3.93, 0.32], [6.8, 2.48, 7.44], [3.28, 5.28, 1.09], [0.6, 6.17, 2.38], [8.67, 5.38, 0.75], [8.13, 4.51, 8.71], [7.04, 9.5, 8.68], [2.95, 10.42, 1.06], [3.9, 1.63, 3.37], [4.06, 4.27, 3.68], [2.13, 9.93, 9.55], [9.21, 7.68, 3.48], [10.4, 9.23, 1.76], [8.24, 10.15, 0.25], [7.85, 2.63, 10.58], [4.55, 10.09, 2.99], [10.42, 10.1, 9.48], [5.48, 1.54, 1.32], [2.26, 8.67, 2.5], [7.51, 7.95, 1.48], [8.71, 7.68, 9.48]]}}, "density": {"method": "The volume that VASP's r²SCAN+rVV10 gave after the learned potential's quench.", "known_error": "It was 4% from the measured density (root mean square) in 45 oxide glasses and dense films.", "g_per_cm3": 9.02}, "thermal_conductivity": {"method": "Calculated by the harmonic theory of Allen and Feldman, in r²SCAN+rVV10 without spin, by our plane-wave PAW DFT code. That relaxed the cell's atoms again at its volume, to 0.003 eV/Å, and found its force constants by perturbation theory, at 500 eV and Γ. They were interpolated to 4×4×4 wavevectors, with the long-ranged forces of the Born charges. A mode's diffusivity sums its couplings to the others by the heat flux, and we gave that sum's delta function a Gaussian's standard deviation of 1.1 meV, which is four spacings of the lower half of the modes. The modes have Bose–Einstein statistics, and the structure is frozen at every temperature. Anharmonicity, the long free paths of sound waves, any electrons' heat and a film's interfaces are left out.", "known_error": "It usually reads low, and it failed its check on films. For about 55 bulk oxide glasses at room temperature, it gave a median 0.8 of the measured value, and 0.65 to 1.1 for eight in ten. About a quarter of those were measured as diffusivities, which we multiplied by our own heat capacities. For 19 oxide and nitride films the median was 0.8 too, but that range was 0.5 to 1.6, and it predicted the changes between one laboratory's films no better than assuming none. In–Zn and In–Ga–Zn oxides read 0.45 to 0.75, and no oxide of Hf or Zr could be checked. Other temperatures are nearly unchecked, and the cold values can be much lower still, as Si₃N₄'s was at 100 K.", "at_300_k_w_per_m_k": 0.811, "along_x_y_and_z_at_300_k_w_per_m_k": [0.779, 0.832, 0.821], "by_temperature_w_per_m_k": {"100 K": 0.399, "150 K": 0.55, "200 K": 0.665, "250 K": 0.75, "300 K": 0.811, "400 K": 0.887, "500 K": 0.929, "600 K": 0.954}}, "dielectric_response": {"method": "Perturbation theory in r²SCAN+rVV10 by our DFT code, on a shifted 2×2×2 mesh, with the ions' part from the harmonic modes at Γ. One soft mode can dominate that part in a cell.", "known_error": "These weren't themselves checked against measurements. In 356 oxide cells both constants were a median 2% above those of a method in VASP, whose static constant erred by about 25% against measured oxides. That one was 1.6 to 1.8 times too high for five of nine films with much La or Zr, and only 0.4 to 0.6 of the four highest measured constants, those of Nb₂O₅, SrTa₂O₆, LaLuO₃ and a bismuth borate.", "electronic_dielectric_constant": 4.34, "static_dielectric_constant": 22.3, "mean_born_charges_e": {"Hf": 4.99, "La": 4.27, "O": -2.53}}, "run_times": ["r²SCAN+rVV10 relaxation, perturbation theory with a field and Allen–Feldman sums in our DFT code (100 atoms): 1,056 s on 16 vCPUs (AMD EPYC)."]}